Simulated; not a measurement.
{"material": "amorphous SiO₂/largely crystalline HfO₂ with an oxide layer of 75% P and 25% Dy", "family": "dipole layers between amorphous silica and largely crystalline hafnia", "design": {"dopant": "Dy", "codopant": "P", "share": 75}, "added_cations_1e14_per_cm2": {"Dy": 1.81, "P": 5.44}, "method": "Learned potentials made this structure. NEP89 quenched the two films, and PET-MAD relaxed them, and then, with every mass set to 25 u, melted the middle of the stack at 5000 K, held it at 3200 K for 4.5 ps, cooled it to 1400 K in 9 ps and then to 100 K, and relaxed it. r²SCAN in our DFT code at 500 eV (PAW, Γ point, dipole correction) then relaxed it for up to 12 steps, towards 0.12 eV/Å. Atoms tagged 0 stayed where the potentials put them, and those tagged 2 moved as one body. The undoped stacks' and crystalline oxides' values were calculated beforehand in our DFT code, with the same PAW files. A threshold shift is the vacuum step of a blank, which is the same stack with a layer of HfO₂, less this stack's. The learned potential is poor for open 4f shells, so it melted Y in place of Dy, and only the DFT relaxation tells the two apart. There Dy is trivalent, with its 4f electrons held in the core, so their levels are left out of the gap. In trials with P alone, no chain of bonds joined the silica to the hafnia in 3 of 16 cells. The shift of such a cell is that of two separate faces with the oxide between them, and not of a bonded gate stack.", "check_against_measurements": "This method missed its check: for six elements, differences between mean shifts were 0.32 V off, where 0.25 was allowed and predicting no change gives 0.44. That supports a large change's direction, and not its size. The other quantities are unchecked. Measured with Dy alone, in other stacks: about −0.25 V from a 1 nm cap, of which an unknown share reached the interface (Van Elshocht et al., Journal of Vacuum Science and Technology B 27, 209, 2009). No measured shift was compared for P.", "limits": "There is no silicon channel, gate metal or fixed charge, and the layer was put at the interface by hand. The potentials have no explicit long-range electrostatics. PET-MAD's energies favour large dipoles more than r²SCAN's do, so it probably exaggerates differences between layers. The slab's free faces can set its gap. The melt's height is fixed by an assumed volume for each oxide, which the added thickness mostly repeats.", "note": "This is one small glass. Its step scatters from glass to glass by 0.6 to 1.2 V, depending on the layer, so only the mean of many is a prediction. A state's shares are as our DFT code divides it among the atoms, and another division would give other shares.", "caution": "Some of these results are doubtful; see the notes after them.", "zero_of_the_shifts": "The blank only adds HfO₂ to HfO₂, which should shift nothing, yet its vacuum step lies 0.26 ± 0.05 V from that of the stack with no layer, for an unknown cause. So the zero of these shifts is unsure by about that much, and those from the blank were mostly more negative than the measured ones.", "threshold_shift_of_all_cells_V": {"mean": -0.463, "standard_error": 0.103, "cells": 126, "mean_from_the_stack_with_no_layer": -0.189}, "r2SCAN": {"vacuum_step_hafnia_less_silica_eV": -1.255, "slab_gap_eV": 3.836, "highest_filled_state_shares": {"Si": 0.04, "O": 0.96, "Hf": 0.0, "P": 0.0, "Dy": 0.0}, "lowest_empty_state_shares": {"Si": 0.0, "O": 0.38, "Hf": 0.62, "P": 0.0, "Dy": 0.0}, "threshold_shift_V": -0.15, "largest_force_left_eV_per_angstrom": 0.072, "dopants": {"Dy": {"effective_coordination_number": 4.67, "oxygen_bond_angstrom": 2.222, "share_of_its_oxygens_on_Si": 0.09, "share_of_its_oxygens_on_Hf": 0.45}, "P": {"effective_coordination_number": 3.92, "oxygen_bond_angstrom": 1.537, "share_of_its_oxygens_on_Si": 0.09, "share_of_its_oxygens_on_Hf": 0.65}}, "Si_O_Si_bridges": 46, "oxygens_on_one_Si": 4, "O_O_bonds": 0}, "structure_from_the_learned_potentials": {"cell_angstrom": [10.5, 10.5, 30.0], "elements": "Si O Si O O Si Si O Si O O O O Si O Si O O O O Si O Si O O Si Si Si O O O O Si O O Si O O O Si O O O Si O Si O O O O O O O Si Si O O O O O O O Si Si Si O Si O O Si O O O Hf O O O Hf Hf O Hf O O O O O O O O O O Hf O O O Hf O O O Hf O O O O O Hf O O O Hf O Hf O Hf Hf O Hf O O O O O Hf Hf O Hf Hf O O O Hf O Hf Hf O O Hf O O O Hf O Hf Hf P P O O P O O O O O P O O O O O Dy O O O O P O O P Dy", "tags": "00001100011011111111101000011110101011010100110101001100111000000000110012211121221212212221111111212211222122122122121112221111221221122122211111111111111111111111111111", "positions_angstrom": [[4.75, 7.036, 8.666], [2.42, 5.132, 5.92], [0.911, 1.338, 6.185], [9.968, 1.146, 5.416], [8.098, 10.198, 11.776], [7.359, 5.666, 9.339], [4.015, 5.354, 6.297], [6.361, 6.863, 8.876], [9.177, 10.267, 5.849], [10.358, 8.168, 10.025], [3.494, 2.095, 11.61], [8.077, 5.046, 8.018], [0.926, 2.615, 11.85], [3.417, 0.796, 10.594], [6.743, 4.482, 10.316], [0.316, 7.744, 11.558], [2.465, 4.312, 10.537], [0.247, 6.13, 11.721], [4.452, 1.07, 9.381], [2.282, 8.571, 9.44], [1.398, 4.678, 9.372], [4.184, 5.686, 7.906], [3.2, 8.335, 10.928], [8.884, 2.545, 8.13], [4.571, 6.675, 5.509], [6.017, 2.934, 6.272], [1.333, 4.062, 6.513], [8.007, 1.011, 10.898], [1.83, 8.154, 11.858], [9.812, 3.129, 17.457], [3.797, 9.863, 11.157], [9.097, 10.41, 7.489], [0.559, 1.174, 11.239], [2.568, 8.235, 5.528], [1.777, 0.734, 10.293], [8.727, 3.839, 7.157], [1.497, 4.168, 18.008], [7.126, 0.865, 9.605], [7.56, 3.459, 6.068], [9.624, 5.257, 10.98], [10.188, 4.301, 6.52], [7.592, 2.3, 11.683], [1.618, 2.688, 5.679], [0.97, 7.788, 8.881], [1.286, 6.208, 8.944], [9.233, 9.822, 12.902], [4.386, 8.223, 7.605], [4.102, 7.3, 20.067], [6.209, 0.022, 7.524], [9.666, 1.091, 10.114], [0.701, 8.116, 7.347], [10.209, 9.089, 5.328], [10.487, 0.308, 12.452], [2.418, 3.307, 11.8], [6.171, 10.5, 5.894], [0.667, 1.459, 7.784], [8.594, 6.248, 10.207], [6.3, 4.187, 13.007], [4.178, 7.245, 10.142], [5.818, 1.536, 5.433], [7.659, 10.104, 5.319], [1.819, 3.884, 8.035], [4.148, 8.184, 5.983], [5.887, 1.155, 8.634], [1.2, 8.951, 6.042], [4.926, 4.071, 5.88], [9.696, 1.158, 8.375], [5.078, 9.391, 5.393], [10.403, 4.278, 9.915], [7.246, 3.914, 11.795], [1.77, 10.483, 6.054], [5.759, 2.565, 7.843], [1.726, 0.27, 20.857], [4.281, 2.412, 24.257], [0.281, 9.416, 22.669], [3.87, 7.537, 17.543], [5.868, 2.546, 15.684], [5.522, 9.321, 20.418], [6.947, 7.662, 23.154], [9.766, 8.333, 12.632], [4.284, 5.911, 24.256], [3.138, 0.663, 24.679], [6.296, 9.13, 16.067], [5.58, 7.661, 24.627], [2.635, 4.133, 13.171], [0.283, 5.914, 22.668], [5.532, 9.415, 22.67], [6.876, 5.814, 18.992], [0.328, 4.162, 24.624], [8.057, 2.412, 22.865], [8.06, 5.912, 22.864], [5.585, 5.768, 20.577], [6.592, 7.584, 21.016], [3.748, 4.545, 15.363], [9.406, 7.756, 20.308], [7.97, 7.542, 18.947], [9.519, 4.422, 20.773], [9.388, 0.418, 20.831], [8.388, 4.162, 24.676], [0.206, 6.013, 20.514], [5.529, 2.413, 22.67], [3.14, 7.663, 24.678], [3.996, 5.337, 18.69], [2.393, 9.992, 16.953], [0.278, 2.411, 22.666], [9.533, 2.411, 24.253], [3.137, 4.163, 24.681], [10.309, 10.272, 16.494], [5.579, 4.161, 24.626], [9.536, 9.411, 24.257], [6.267, 0.641, 20.944], [9.532, 5.911, 24.254], [0.331, 0.663, 24.626], [8.146, 4.256, 18.323], [1.696, 4.162, 23.153], [2.81, 9.413, 22.866], [2.52, 0.501, 19.023], [5.532, 5.912, 22.669], [3.696, 2.013, 19.657], [1.313, 7.689, 21.129], [6.799, 4.184, 21.099], [8.39, 0.664, 24.681], [4.283, 9.413, 24.255], [6.946, 0.662, 23.155], [6.731, 9.089, 18.915], [0.143, 9.41, 20.633], [8.143, 9.809, 16.263], [7.914, 2.555, 19.62], [2.807, 2.413, 22.868], [2.81, 5.911, 22.867], [2.878, 3.833, 19.639], [5.58, 0.664, 24.628], [1.696, 0.662, 23.152], [4.472, 9.291, 16.65], [4.038, 9.779, 19.161], [8.058, 9.413, 22.873], [1.698, 7.662, 23.152], [1.677, 4.545, 20.978], [8.389, 7.66, 24.68], [0.33, 7.664, 24.625], [6.945, 4.162, 23.152], [1.871, 6.616, 18.819], [5.853, 2.509, 20.332], [9.48, 2.415, 20.841], [0.68, 2.829, 18.019], [0.935, 9.45, 17.059], [4.191, 7.84, 12.454], [8.637, 10.001, 14.349], [2.62, 4.993, 14.49], [3.801, 8.655, 14.841], [7.344, 1.031, 17.037], [5.897, 2.76, 18.203], [8.697, 8.15, 17.243], [8.769, 4.45, 12.059], [3.404, 6.78, 18.768], [1.248, 4.966, 15.127], [0.626, 2.437, 19.545], [7.626, 4.676, 16.561], [1.594, 1.762, 17.471], [5.318, 6.696, 14.418], [0.512, 6.001, 16.934], [4.441, 4.093, 20.802], [9.569, 5.787, 18.562], [4.812, 0.775, 17.085], [0.817, 9.557, 18.654], [5.983, 1.78, 16.967], [2.823, 6.496, 14.041], [0.946, 8.027, 16.542], [4.134, 7.467, 13.905], [5.995, 4.646, 15.056]]}, "structure_after_r2SCAN": {"cell_angstrom": [10.5, 10.5, 30.0], "elements": "Si O Si O O Si Si O Si O O O O Si O Si O O O O Si O Si O O Si Si Si O O O O Si O O Si O O O Si O O O Si O Si O O O O O O O Si Si O O O O O O O Si Si Si O Si O O Si O O O Hf O O O Hf Hf O Hf O O O O O O O O O O Hf O O O Hf O O O Hf O O O O O Hf O O O Hf O Hf O Hf Hf O Hf O O O O O Hf Hf O Hf Hf O O O Hf O Hf Hf O O Hf O O O Hf O Hf Hf P P O O P O O O O O P O O O O O Dy O O O O P O O P Dy", "tags": "00001100011011111111101000011110101011010100110101001100111000000000110012211121221212212221111111212211222122122122121112221111221221122122211111111111111111111111111111", "positions_angstrom": [[4.75, 7.036, 8.666], [2.42, 5.132, 5.92], [0.911, 1.338, 6.185], [9.968, 1.146, 5.416], [8.079, 10.158, 11.708], [7.37, 5.672, 9.333], [4.015, 5.354, 6.297], [6.361, 6.863, 8.876], [9.177, 10.267, 5.849], [10.36, 8.174, 10.024], [3.5, 2.058, 11.581], [8.077, 5.046, 8.018], [0.932, 2.582, 11.832], [3.415, 0.76, 10.574], [6.78, 4.466, 10.292], [0.324, 7.736, 11.55], [2.46, 4.296, 10.537], [0.265, 6.123, 11.706], [4.443, 1.034, 9.355], [2.276, 8.576, 9.436], [1.397, 4.676, 9.374], [4.184, 5.686, 7.906], [3.202, 8.314, 10.925], [8.884, 2.545, 8.13], [4.571, 6.675, 5.509], [6.017, 2.934, 6.272], [1.333, 4.062, 6.513], [8.02, 1.004, 10.882], [1.827, 8.169, 11.858], [9.751, 2.782, 17.316], [3.812, 9.836, 11.147], [9.097, 10.41, 7.489], [0.556, 1.141, 11.234], [2.568, 8.235, 5.528], [1.769, 0.685, 10.293], [8.727, 3.839, 7.157], [1.239, 4.144, 17.911], [7.134, 0.908, 9.594], [7.56, 3.459, 6.068], [9.629, 5.259, 10.972], [10.188, 4.301, 6.52], [7.662, 2.296, 11.685], [1.618, 2.688, 5.679], [0.97, 7.788, 8.881], [1.286, 6.208, 8.948], [9.192, 9.78, 12.85], [4.386, 8.223, 7.605], [4.08, 7.151, 19.714], [6.209, 0.022, 7.524], [9.672, 1.081, 10.101], [0.701, 8.116, 7.347], [10.209, 9.089, 5.328], [10.444, 0.284, 12.433], [2.429, 3.268, 11.783], [6.171, 10.5, 5.894], [0.667, 1.459, 7.784], [8.603, 6.257, 10.202], [6.275, 4.174, 12.938], [4.131, 7.205, 10.112], [5.818, 1.536, 5.433], [7.659, 10.104, 5.319], [1.819, 3.884, 8.035], [4.148, 8.184, 5.983], [5.887, 1.155, 8.634], [1.2, 8.951, 6.042], [4.926, 4.071, 5.88], [9.696, 1.158, 8.375], [5.078, 9.391, 5.393], [10.398, 4.273, 9.909], [7.272, 3.9, 11.769], [1.77, 10.483, 6.054], [5.759, 2.565, 7.843], [1.8, -0.023, 20.523], [4.298, 2.128, 23.893], [0.297, 9.132, 22.305], [3.903, 7.361, 17.208], [5.974, 2.465, 15.384], [5.549, 9.066, 20.042], [6.964, 7.378, 22.79], [9.758, 8.298, 12.622], [4.3, 5.627, 23.892], [3.154, 0.379, 24.315], [6.318, 8.944, 15.88], [5.596, 7.377, 24.262], [2.665, 4.047, 13.168], [0.3, 5.63, 22.304], [5.548, 9.131, 22.306], [6.809, 5.588, 18.646], [0.345, 3.878, 24.259], [8.073, 2.128, 22.501], [8.076, 5.628, 22.499], [5.515, 5.528, 20.21], [6.604, 7.322, 20.634], [3.798, 4.494, 15.33], [9.43, 7.488, 20.049], [7.991, 7.252, 18.702], [9.539, 4.077, 20.319], [9.433, 0.082, 20.469], [8.404, 3.878, 24.312], [0.245, 5.704, 20.128], [5.545, 2.129, 22.306], [3.156, 7.379, 24.314], [3.931, 5.17, 18.4], [2.381, 9.953, 16.638], [0.294, 2.127, 22.302], [9.549, 2.127, 23.889], [3.153, 3.879, 24.317], [10.294, 10.174, 16.283], [5.595, 3.877, 24.262], [9.552, 9.127, 23.893], [6.248, 0.361, 20.612], [9.549, 5.627, 23.89], [0.348, 0.379, 24.262], [8.114, 3.989, 18.14], [1.712, 3.878, 22.789], [2.826, 9.129, 22.502], [2.53, 0.343, 18.688], [5.548, 5.628, 22.305], [3.776, 1.773, 19.33], [1.356, 7.383, 20.772], [6.79, 3.969, 20.709], [8.406, 0.38, 24.317], [4.3, 9.129, 23.891], [6.962, 0.378, 22.791], [6.835, 8.897, 18.582], [0.221, 9.097, 20.278], [8.129, 9.621, 16.171], [7.874, 2.192, 19.388], [2.823, 2.129, 22.504], [2.827, 5.627, 22.502], [2.888, 3.582, 19.256], [5.596, 0.38, 24.264], [1.712, 0.378, 22.787], [4.509, 9.206, 16.473], [4.101, 9.612, 18.723], [8.074, 9.129, 22.509], [1.714, 7.378, 22.788], [1.718, 4.269, 20.633], [8.405, 7.376, 24.316], [0.347, 7.38, 24.261], [6.962, 3.878, 22.788], [1.826, 6.525, 18.412], [5.838, 2.248, 20.032], [9.508, 2.059, 20.493], [0.671, 2.699, 17.789], [0.959, 9.332, 16.727], [4.194, 7.759, 12.362], [8.542, 9.925, 14.275], [2.66, 4.929, 14.465], [3.794, 8.616, 14.679], [7.356, 0.903, 16.803], [5.964, 2.707, 17.889], [8.81, 7.84, 16.969], [8.772, 4.476, 12.069], [3.354, 6.629, 18.413], [1.284, 4.905, 15.088], [0.737, 2.093, 19.262], [7.836, 4.556, 16.334], [1.77, 1.846, 17.176], [5.337, 6.646, 14.323], [0.148, 6.063, 16.578], [4.409, 3.851, 20.469], [9.473, 5.606, 18.346], [4.84, 0.723, 16.761], [0.87, 9.323, 18.32], [6.033, 1.694, 16.663], [2.852, 6.412, 13.96], [0.991, 7.956, 16.107], [4.14, 7.395, 13.813], [6.056, 4.621, 14.98]]}, "notes_on_the_results": {"known_limit": "Where our DFT code holds a lanthanide's 4f shell in the core, it uses pslibrary's PAW files with an added f projector. That projector was set by agreement with VASP, so a repeat in VASP isn't wholly independent. "}, "run_times": ["melt and quench of 2 cells with the learned potential PET-MAD, 64 runs (170 atoms): 3,767 to 6,128 s each on 4 vCPUs (AMD EPYC).", "r²SCAN relaxation in our DFT code, 128 runs (170 atoms): 126 to 942 s each on 16 vCPUs (AMD EPYC, Intel Xeon).", "HSE06 single point in our DFT code, 4 runs (170 atoms): 458 to 932 s each on 16 vCPUs (AMD EPYC, Intel Xeon)."]}